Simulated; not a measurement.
{"formula": "Sr(BrO3)2·H2O", "space_group": "C2/c", "property": "Seebeck coefficient against doping and temperature", "of": {"carriers": "holes"}, "method": {"name": "Boltzmann equation at a constant relaxation time, on HSE06's bands with spin–orbit coupling", "program": "The DFT code and BoltzTraP2 26.3.1", "known_error": "In our only tests with gaps over 1 eV in r²SCAN, on three oxides and TiCoSb, whose gaps reach 2.2 eV, it fell short of all 14 measured coefficients, typically by a third. Our tests had bands that were fitted to HSE06's levels at fewer k-points."}, "notes": ["Each mass is that of one parabolic band with as many holes and the same conductivity or Seebeck coefficient.", "The values without an axis are for grains of all orientations side by side. In so low a symmetry the axes are the conductivity's principal ones, which are found anew at each doping and temperature.", "While one sign of carrier conducts, the coefficient depends on how the relaxation time changes with energy, and not on its length. The second set of values has scattering in proportion to the density of states, which in doped crystals missed measurements by more, nearly always falling short, and sometimes had the wrong sign.", "Doping only moves the Fermi level in the static crystal's bands, which is crude at 10²¹ per cm³. Phonon drag and polarons are left out, and whether the crystal can be so doped or so heated isn't calculated.", "The remaining notes are on the crystal's structure and ground state.", "The gap in r²SCAN is typically 20 to 30% too narrow, by our tests."], "caution": "Some of these results are doubtful; see the notes after them.", "structure": {"cell": {"a": 12.748, "b": 7.612, "c": 8.877, "beta": 132.76}, "sites": [["Sr", "4e", 0, 0.1512, 0.25], ["H", "8f", 0.0331, 0.2511, 0.8645], ["Br", "8f", 0.1931, 0.4748, 0.6978], ["O", "4e", 0, 0.8224, 0.25], ["O", "8f", 0.0953, 0.3407, 0.1051], ["O", "8f", 0.1415, 0.0456, 0.6217], ["O", "8f", 0.1893, 0.4121, 0.5143]], "relaxed_in": "r²SCAN", "starting_structure": "a calculated one from the Materials Project"}, "values": {"net_doping_per_cm3": [1e+18, 1e+19, 1e+20, 1e+21], "seebeck_coefficient_microvolt_per_K": {"300 K": [772, 573, 375, 178], "600 K": [822, 624, 425, 226], "900 K": [852, 654, 455, 257]}, "seebeck_coefficient_with_scattering_by_density_of_states_microvolt_per_K": {"300 K": [748, 549, 352, 167], "600 K": [816, 618, 419, 222], "900 K": [851, 653, 454, 257]}, "seebeck_coefficient_by_axis_microvolt_per_K": {"best conducting": {"300 K": [770, 571, 373, 176], "600 K": [822, 623, 425, 226], "900 K": [854, 656, 458, 259]}, "second": {"300 K": [778, 580, 381, 180], "600 K": [815, 617, 418, 217], "900 K": [839, 641, 442, 242]}, "third": {"300 K": [765, 567, 369, 179], "600 K": [838, 640, 442, 246], "900 K": [869, 671, 472, 274]}}, "conductivity_over_relaxation_time_1e18_per_ohm_m_s": {"300 K": [0.0031, 0.031, 0.31, 2.8], "600 K": [0.0021, 0.021, 0.21, 2.0], "900 K": [0.0016, 0.016, 0.16, 1.6]}, "conductivity_over_relaxation_time_by_axis_1e18_per_ohm_m_s": {"best conducting": {"300 K": [0.0053, 0.052, 0.52, 4.7], "600 K": [0.0035, 0.035, 0.35, 3.3], "900 K": [0.0027, 0.027, 0.27, 2.6]}, "second": {"300 K": [0.0029, 0.029, 0.28, 2.6], "600 K": [0.0019, 0.019, 0.19, 1.8], "900 K": [0.0014, 0.014, 0.14, 1.3]}, "third": {"300 K": [0.0013, 0.013, 0.12, 1.1], "600 K": [0.00091, 0.0091, 0.09, 0.86], "900 K": [0.00076, 0.0076, 0.076, 0.74]}}, "fermi_level_below_the_valence_band_top_eV": {"300 K": [-0.18, -0.12, -0.06, 0.01], "600 K": [-0.41, -0.29, -0.17, -0.04], "900 K": [-0.65, -0.47, -0.29, -0.11]}, "conductivity_mass_in_electron_masses": {"300 K": [9.0, 9.0, 9.1, 10], "600 K": [13, 13, 13, 14], "900 K": [17, 17, 17, 18]}, "seebeck_mass_in_electron_masses": {"300 K": [8.6, 8.6, 8.6, 7.9], "600 K": [6.4, 6.4, 6.3, 6.0], "900 K": [5.4, 5.4, 5.3, 5.2]}, "highest_power_factor_over_relaxation_time_1e10_W_per_m_K2_s": {"300 K": 8.9, "600 K": 10, "900 K": 10}, "doping_at_that_power_factor_per_cm3": {"300 K": 9e+20, "600 K": 1e+21, "900 K": 1e+21}, "seebeck_coefficient_at_that_power_factor_microvolt_per_K": {"300 K": 187, "600 K": 226, "900 K": 257}, "gap_of_these_bands_eV": 5.92}, "ground_state": {"method": "r²SCAN", "program": "dft", "energy_above_hull_meV_per_atom": 89, "magnetic_order": "none"}, "notes_on_the_results": {"notes": ["The holes are so heavy that they may hop rather than move in bands, which the calculation assumes.", "HSE06's levels were calculated at every k-point. A rough fit to them, from r²SCAN's bands, served only to choose the first of those k-points.", "The bands have a gap of 5.92 eV, against a gap of 4.72 eV in r²SCAN with spin–orbit coupling.", "Within 0.3 eV of their top, the valence bands have maxima at a point near k = (0, 0.5, 0) (2 valleys), at the zone-boundary point k = (1, 0, −0.5) (one valley, 0.06 eV lower), at a point near k = (0.78, 0, −0.21) (2 valleys, 0.17 eV lower) and at the zone-boundary point k = (1, 0, −0.5) (one valley, 0.22 eV lower). Here k is in the reciprocal axes of the conventional cell. Valleys with a barrier of under 15 meV between them count as one. Where two bands cross, the interpolation can make the crossing look like a valley.", "The sums count the calculated bands' states within 1.2 eV of the band edges, with BoltzTraP2's limit on the Fermi function's argument (fd._FD_XMAX) set to 60. For the second set, our script finds the mean squared velocity at each energy in bins of 0.005 meV, on up to eight randomly shifted k-meshes.", "BoltzTraP2 interpolated the bands from 161 k-points that symmetry leaves distinct, and misses further points near the edges by about 1 meV. As a check, the sums were repeated with those further points in the interpolation, with other random shifts. That changes the given tables of Seebeck coefficients and conductivities by 1% or less, with a coefficient's size taken as at least 86 μV/K and at most 500.", "The highest power factor is sought among the dopings of 10¹⁷ to 10²¹ per cm³ that give the coefficient the carriers' own sign, and leave the Fermi level within 0.5 eV of the gap. At 600 and 900 K it is still rising at one of those limits."]}, "run_times": {"this_property": ["r²SCAN+SOC single point with band energies, 5 runs (24 atoms, 3×3×3 k-mesh): from 11 s (bands at 7 k-points) to 72 s (bands at 89 k-points) on 16 vCPUs (Intel Xeon), summing to 2.9 min.", "Gaussian-process model of a hybrid's correction to the bands, 3 runs: 2 to 4 s each on 4 vCPUs (Intel Xeon), summing to 9 s.", "HSE06+SOC single point with band energies, 2 runs (24 atoms, 16 k-points, light settings): 1.8 min (bands at 18 k-points) and 2.6 min (bands at 12 k-points) on 16 vCPUs (Intel Xeon).", "HSE06+SOC single point with band energies, 3 runs (24 atoms, 16 k-points, bands at 67 k-points, light settings): 14 to 16 min each on 16 vCPUs (Intel Xeon), summing to 44 min.", "BoltzTraP2, band interpolation and Boltzmann transport, 2 runs (24 atoms, 22 bands): 43 s (201 irreducible k-points) and 51 s (161 irreducible k-points) on 4 vCPUs (AMD EPYC).", "BoltzTraP2, band interpolation and search for valleys (24 atoms, 22 bands, 161 irreducible k-points): 3 s on 4 vCPUs (AMD EPYC).", "Together these used 14 vCPU-hours."]}}